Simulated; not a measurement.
{"formula": "Y(BH4)3", "space_group": "Fm-3c", "property": "point defect", "of": {"defect": "Ge on B's site"}, "method": {"name": "DD-RSH-CAM supercell at one k-point, with the atoms held where r²SCAN left them after a search in PBEsol, and corrected for its size", "program": "VASP 6.6.1, with our DFT code for the band gap and the permittivities, and pydefect 0.10.1 for the correction", "known_error": "Seventeen donors' levels were 0.19 eV from measured ones on average, but the six deeper than 0.1 eV were 0.4 off and the worst 1.7."}, "notes": ["Charges from +1 to −1 were calculated, in a supercell of 128 atoms whose images lie 11.0 Å apart. There, at one mean-value k-point, away from Γ, VASP relaxed eleven defect structures with PBEsol, and then, with r²SCAN, the best at each charge that the defect held. A relaxation stops, often at its first step in the second functional, once it is predicted to gain under 4 meV more in the first or 8 meV in the second, and that gain is counted. One that runs out of steps may have up to 50 meV left. The size correction (after Kumagai and Oba) uses a static permittivity of 5.0.", "Only the nearest neighbours are listed, so longer bonds may be left out.", "The remaining notes are on the crystal's structure and ground state.", "The gap in r²SCAN is typically 20 to 30% too narrow, by our tests."], "values": {"host_band_gap_eV": 8.17, "stable_charges": [1, -1], "further_charges_may_be_stable": true, "transition_levels": [{"charges": "+1/-1", "above_valence_band_eV": 6.3, "below_conduction_band_eV": 1.87}]}, "structure": {"cell": {"a": 10.993}, "sites": [["Y", "8b", 0, 0, 0], ["B", "24c", 0.25, 0, 0], ["H", "96i", 0, 0.0927, 0.1886]], "relaxed_in": "r²SCAN", "starting_structure": "a calculated one from the Open Quantum Materials Database"}, "ground_state": {"method": "r²SCAN", "program": "our DFT code", "energy_above_hull_meV_per_atom": 0, "magnetic_order": "none"}, "notes_on_the_results": {"notes": ["VASP then ran DD-RSH-CAM on three of the defect's structures and on the perfect cell, with the atoms held. Those are the states that were stable in r²SCAN or might become so, and the hybrid hasn't tested any other charge. The valence-band top is the perfect cell's highest level, moved by r²SCAN's step from its k-point to the true top, and the gap of 8.2 eV is DD-RSH-CAM's by our DFT code. DD-RSH-CAM's share of exact exchange falls from 100% at short range to 37% at long range, which is the inverse of the crystal's electronic permittivity, and is half way between at 0.4 Å.", "As the Fermi level rises through the gap, the defect's charge goes from +1 to −1. (+1/−1) lies 6.30 eV above the valence-band top and 1.87 eV below the conduction-band bottom. It takes more than one electron at once, but there the charge 0 lies 0.09 eV higher, so near that a negative U isn't shown.", "Counting from the valence-band top, the study from r²SCAN's energies, in HSE06's gap of 5.9 eV, has (+1/0) at 4.69 eV; (0/−1) at 4.70 eV. That puts (+1/0) 1.20 eV and (0/−1) 1.19 eV below HSE06's conduction-band bottom.", "At a charge of +1, it has 4 H at 1.53 Å, where B had 4 H at 1.22 Å. At a charge of −1, it has 4 H at 1.63 to 1.79 Å, where B had 4 H at 1.22 Å, and lies 0.7 Å off the site, and 2 H atoms have moved 0.8 to 0.9 Å off their sites."]}, "run_times": {"this_property": ["Our DFT code, r²SCAN DFPT permittivity and Born charges with their ground state (32 atoms, 3×3×3 k-mesh, further k-points of its own for the field's response): 10 s on 16 vCPUs (AMD EPYC).", "Our DFT code, RPA@r²SCAN dielectric matrix at one q-point with its ground state (32 atoms, 1 k-point, 1,385 empty bands, 150 eV screening cutoff): 11 s on 16 vCPUs (AMD EPYC).", "Our DFT code, DD-RSH-CAM single point (32 atoms, 16 k-points): 11 s on 16 vCPUs (AMD EPYC).", "Our DFT code, r²SCAN single point (32 atoms, 3×3×3 k-mesh): 4 s on 4 vCPUs (AMD EPYC).", "Our DFT code, HSE06 single point (32 atoms, 16 k-points): 14 s on 16 vCPUs (Intel Xeon).", "Our DFT code, r²SCAN single point with band energies (32 atoms, 4×4×4 k-mesh, bands at 4 k-points): 4 s on 4 vCPUs (AMD EPYC).", "Our DFT code, r²SCAN DFPT Γ-point phonons, permittivity and Born charges with their ground state (32 atoms, 3×3×3 k-mesh, further k-points of its own for the field's response): 15 s on 16 vCPUs (AMD EPYC).", "pydefect, finite-size charge corrections, 12 runs: 2 to 3 s each on 4 vCPUs, summing to 28 s.", "Its runs, timed or not, include those on the perfect crystal, and the semilocal search for the defect's structures."]}}